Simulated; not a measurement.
{"formula": "Ra2Cu2VF12", "space_group": "P-1", "property": "band gap", "method": {"name": "HSE06, without phonons or spin–orbit coupling, but for the values that name the coupling", "program": "dft", "known_error": "In our tests on 44 magnetic insulators of 3d metals, HSE06 missed the measured gap, mostly an edge of absorption, by 0.7 eV on average, and was usually too wide."}, "notes": ["Whether the gap is direct is judged in the zone of the magnetic cell, which is twice as large as the crystal's primitive cell and folds its bands.", "Excitations within a partly filled d shell can absorb light far below this gap.", "That is with the moments along c, and is only an estimate, since a magnet's band edges may be other states in the two methods.", "The remaining notes are on the crystal's structure and ground state.", "Nearly all the compounds of Ra from which the hull is built are copies of like elements' compounds, so a missing competing phase is likelier than usual.", "r²SCAN+U can choose the wrong magnetic order, or give one to a crystal that really has none."], "caution": "The crystal's structure or ground state is in some doubt; see the notes after the results.", "values": {"band_gap_eV": 3.25, "gap_type": "direct", "least_direct_gap_eV": 3.25, "band_gap_with_spin_orbit_eV": 3.24, "sizes_of_the_largest_moments_within_atomic_spheres_μB": {"Cu": 0.81, "V": 0.77}}, "structure": {"cell": {"a": 5.359, "b": 7.202, "c": 7.44, "alpha": 65.14, "beta": 69.91, "gamma": 71.41}, "sites": [["Ra", "2i", 0.2203, 0.2901, 0.2849], ["Cu", "2i", 0.4508, 0.7151, 0.33], ["V", "1a", 0, 0, 0], ["F", "2i", 0.0387, 0.7442, 0.9959], ["F", "2i", 0.0995, 0.8816, 0.2521], ["F", "2i", 0.2367, 0.4503, 0.5617], ["F", "2i", 0.3248, 0.846, 0.5269], ["F", "2i", 0.3617, 1.0043, 0.8613], ["F", "2i", 0.4581, 0.4116, 0.8629]], "relaxed_in": "r²SCAN+U (U = 1 eV on V)", "starting_structure": "a guess, made by putting other elements into another crystal's structure, with its cell estimated from like compounds, by learned potentials and a fit to DFT's volumes"}, "ground_state": {"method": "r²SCAN+U", "program": "dft", "energy_above_hull_meV_per_atom": 2, "band_gap_eV": 0.94, "band_gap_with_spin_orbit_eV": 0.94, "magnetic_order": "antiferromagnetic", "kind_of_order_is_decided_in_this_method": false}, "notes_on_the_results": {"notes": ["The gap with spin–orbit coupling is HSE06's, less the 0.01 eV that the coupling takes from the gap in r²SCAN+U on this structure.", "The remaining notes are on the crystal's structure and ground state.", "The magnetic order is undecided, since the lowest states are too close to rank with confidence."]}, "run_times": {"this_property": ["HSE06 single point with band energies (34 atoms, 12 k-points, bands at 3 k-points, spin-polarised): 48 s on 32 vCPUs (AMD EPYC)."]}}